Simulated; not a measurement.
{"material": "Im-3m W(110) on P6₃/mmc Zn(0001)", "family": "joints between two conductors", "design": {"substrate": "Zn", "film": "W", "fit": 1}, "method": "One abrupt interface between two stoichiometric slabs in vacuum, at 0 K, with the film strained to the substrate. Indices are on the axes of each space group's standard setting. Each crystal was relaxed beforehand in r²SCAN+rVV10 in VASP. The learned potential PET-MAD ranked its faces and endings, and with D3 chose the arrangement, and but for magnetic metals and some other magnets set the film's thinning and inner displacements and each slab's far face, which DFT holds as they are. r²SCAN+rVV10 in our DFT code (PAW, 480 eV, dipole correction) relaxed up to 6 Å on each side of the interface, and the same atoms of each slab alone, for up to three pairs of endings. The values are those of the pair with the highest work of separation less the cost of its two cuts, which is the potential's less what the bare slabs gain in DFT.", "check_against_measurements": {"summary": "The works were compared with published values for 30 pairs. The 6 pairs of solid elements, whose values rest on estimated surface energies, were 0.27 J/m² off (root mean square), but the 24 of a metal on a carbide, nitride or boride, mostly measured as liquid drops and then raised by 28% (the median by which the solid metals' calculated surface energies exceed their liquids' measured surface tensions), were 1.3 J/m² too high on average, and their differences hardly beat predicting none (1.15 against 1.26 J/m²). The work functions of 41 faces, nearly all of elements, were 0.31 eV off, and 0.11 eV too low on average. Works between other compounds, and the distance, are unchecked. About a fifth of the library was added after this comparison: most of its magnets, ordered alloys and semimetals, every crystal of over 24 atoms, and those with Pr, Nd or a noble gas.", "properties": {"work of separation": {"bar": "missed, with an error in a change of 1.18 J/m², against a bar of 0.45 and 1.44 for predicting no change", "least_change_taken_as_resolved": "1.45 J/m²"}, "contact potential": {"bar": "missed, with an error in a change of 0.41 eV, against a bar of 0.30 and 0.82 for predicting no change", "least_change_taken_as_resolved": "0.45 eV"}}}, "warnings": ["Nothing tests how far the two crystals would react in time, or whether this interface could be grown. Other faces, endings or oxygen contents can give very different values."], "substrate": {"formula": "Zn", "space_group": "P6_3/mmc", "lattice_lengths_A": [2.628, 2.628, 4.727], "face": "(0001)", "cells_in_the_ending": 1, "outer_planes_before_relaxing": "Zn, Zn at 2.4 Å", "bare_work_function_eV": 4.34}, "film": {"formula": "W", "space_group": "Im-3m", "lattice_lengths_A": [3.159, 3.159, 3.159], "face": "(110)", "cells_in_the_ending": 1, "outer_planes_before_relaxing": "W, W at 2.2 Å", "note": "The lattice lengths are the unstrained crystal's, and the bare levels the strained film's.", "bare_work_function_eV": 4.97}, "fit": "5 cells of W(110) on 6 of Zn(0001), with [1-13] along [11-20], in 35.9 Å² and 60 atoms; the film is strained by +1.9% and −0.2% in the plane and −0.5% along its normal", "values": {"work_of_separation_J_per_m2": 3.19, "shortest_distance_across_A": 2.6, "contact_potential_eV": 0.63}, "standard_errors": {}, "definitions": {"work_of_separation_J_per_m2": "The energy to part the interface into two relaxed slabs, with the film still strained.", "shortest_distance_across_A": "The shortest distance between an atom of the substrate and one of the film.", "contact_potential_eV": "The film's work function less the substrate's, on the bare faces that join."}, "search": ["the learned potential PET-MAD, with D3's dispersion, relaxed 32 placings, and has a work of separation of 3.44 J/m² for this one", "Zn ends, before relaxing and in one cell of its face, in Zn, Zn at 2.4 Å"], "other_endings": [], "bonding": "shortest distance across 2.60 Å (W–Zn, the film's atom first); contacts within 1.17 times their covalent radii and 0.7 Å of both atoms' shortest: W–Zn 41.8 per nm² at 2.60–3.27 Å", "structure": {"cell_A": [[-5.256, 0.0, 0.0], [1.314, -6.827, 0.0], [0.0, 0.0, 35.84]], "symbols": "Zn Zn Zn Zn Zn Zn Zn Zn Zn Zn Zn Zn Zn Zn Zn Zn Zn Zn Zn Zn Zn Zn Zn Zn Zn Zn Zn Zn Zn Zn W W W W W W W W W W W W W W W W W W W W W W W W W W W W W W", "substrate_atoms": 30, "positions_from_the_learned_potential_A": [[-1.32, -3.79, 6.66], [-2.63, -3.04, 9.04], [-1.31, -3.79, 11.34], [-2.62, -3.05, 13.77], [-1.16, -3.81, 15.91], [-2.64, -1.52, 6.66], [-3.95, -0.76, 9.04], [-2.63, -1.52, 11.34], [-3.95, -0.83, 13.51], [-2.97, -1.64, 16.06], [-3.95, -3.79, 6.66], [-0.0, -3.04, 9.04], [-3.94, -3.79, 11.34], [0.0, -3.03, 13.67], [-3.86, -4.01, 16.1], [-0.01, -1.52, 6.66], [-1.32, -0.76, 9.04], [-0.0, -1.52, 11.34], [-1.34, -0.75, 13.6], [-0.25, -1.42, 15.82], [-0.01, -6.07, 6.66], [-1.32, -5.31, 9.04], [-0.0, -6.07, 11.34], [-1.29, -5.29, 13.51], [-0.07, -6.11, 15.86], [-2.64, -6.07, 6.66], [-3.95, -5.31, 9.04], [-2.63, -6.07, 11.34], [-3.96, -5.28, 13.53], [-2.59, -6.1, 15.49], [-0.39, -0.12, 29.18], [-2.89, -6.27, 27.04], [-0.4, -0.12, 24.83], [-2.89, -6.27, 22.6], [-0.38, -0.12, 20.38], [-2.91, -6.28, 18.08], [-0.91, -2.86, 29.18], [-4.73, -2.17, 27.04], [-0.92, -2.85, 24.83], [-4.73, -2.17, 22.6], [-0.92, -2.85, 20.4], [-4.71, -2.2, 18.2], [-3.28, -1.49, 29.18], [-1.84, -0.81, 27.04], [-3.29, -1.49, 24.83], [-1.84, -0.8, 22.6], [-3.28, -1.48, 20.39], [-1.78, -0.77, 18.2], [-1.44, -5.59, 29.18], [0.0, -4.9, 27.04], [-1.45, -5.59, 24.83], [-0.0, -4.91, 22.6], [-1.45, -5.59, 20.38], [-0.03, -4.89, 18.23], [-3.8, -4.22, 29.18], [-2.36, -3.54, 27.04], [-3.81, -4.22, 24.83], [-2.36, -3.54, 22.61], [-3.8, -4.23, 20.39], [-2.37, -3.52, 18.24]], "relaxed_positions_A": [[-1.32, -3.79, 6.66], [-2.63, -3.04, 9.04], [-1.31, -3.79, 11.34], [-2.63, -3.05, 13.75], [-1.19, -3.84, 15.91], [-2.64, -1.52, 6.66], [-3.95, -0.76, 9.04], [-2.63, -1.52, 11.34], [-3.97, -0.82, 13.56], [-2.92, -1.61, 16.08], [-3.95, -3.79, 6.66], [-0.0, -3.04, 9.04], [-3.94, -3.79, 11.34], [-0.01, -3.03, 13.66], [-3.89, -3.95, 16.11], [-0.01, -1.52, 6.66], [-1.32, -0.76, 9.04], [0.0, -1.52, 11.34], [-1.36, -0.76, 13.65], [-0.21, -1.45, 15.86], [-0.01, -6.07, 6.66], [-1.32, -5.31, 9.04], [0.0, -6.07, 11.34], [-1.3, -5.3, 13.54], [-0.04, -6.13, 15.91], [-2.64, -6.07, 6.66], [-3.95, -5.31, 9.04], [-2.63, -6.07, 11.34], [-3.97, -5.29, 13.57], [-2.59, -6.08, 15.57], [-0.35, -0.11, 29.22], [-2.85, -6.26, 27.09], [-0.36, -0.11, 24.87], [-2.86, -6.26, 22.65], [-0.35, -0.11, 20.43], [-2.87, -6.27, 18.17], [-0.88, -2.84, 29.22], [-4.69, -2.16, 27.09], [-0.89, -2.84, 24.87], [-4.7, -2.16, 22.65], [-0.89, -2.84, 20.45], [-4.68, -2.18, 18.25], [-3.24, -1.48, 29.22], [-1.8, -0.79, 27.09], [-3.25, -1.48, 24.87], [-1.81, -0.79, 22.65], [-3.25, -1.47, 20.43], [-1.76, -0.77, 18.25], [-1.4, -5.57, 29.22], [0.04, -4.89, 27.09], [-1.41, -5.57, 24.87], [0.03, -4.89, 22.65], [-1.42, -5.58, 20.42], [0.01, -4.88, 18.26], [-3.77, -4.21, 29.22], [-2.33, -3.53, 27.09], [-3.78, -4.21, 24.87], [-2.33, -3.53, 22.65], [-3.78, -4.21, 20.44], [-2.33, -3.5, 18.27]], "largest_force_eV_per_A": 0.031}, "run_times": ["structure search with the learned potential PET-MAD and D3 (60 atoms): 76 s on 16 vCPUs (Intel Xeon).", "r²SCAN+rVV10 relaxation of a slab in our DFT code, 3 runs (30 to 60 atoms): 46 to 334 s each on 16 vCPUs (Intel Xeon).", "r²SCAN+rVV10 single point of a slab in our DFT code, 3 runs (30 to 60 atoms): 34 to 181 s each on 16 vCPUs (Intel Xeon)."]}